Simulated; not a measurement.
{"formula": "VOF", "space_group": "Pnma", "property": "magnetic ordering temperature, exchange couplings and magnons", "method": {"name": "r²SCAN+U (U = 1 eV on V) fit to collinear orders' energies, with a classical Monte Carlo", "program": "The DFT code and UppASD 6.0.2", "known_error": "On oxides and fluorides with a U it was mostly too low, and came within a quarter of the measured ordering temperature for 7 of 9 in our first test but only 1 of 11 in a second, where it gave 0.1 to 2 times the measured one, and it was far too high for a ferromagnetic iodide."}, "notes": ["The couplings are from the energies of collinear orders, with the relaxed crystal held. 15 runs were made, in cells of up to 24 atoms. The k-meshes have 45 to 90 points.", "The Curie–Weiss temperature is much rougher than an ordering temperature, and can have the wrong sign where couplings compete.", "A coupling's neighbours are the number of such pairs that an atom of its first site has, on average.", "With the same couplings, quantum spins S would have mean-field and Curie–Weiss temperatures (S + 1)/S times as large as these classical ones.", "With a U the couplings and magnons may still be too strong. Classical spins order too low, which can hide that in the temperature.", "The remaining notes are on the crystal's structure and ground state.", "In our tests on oxides, the gap in r²SCAN with a U missed measured ones by 0.5 eV on average, and was about as often too wide as too narrow.", "r²SCAN+U can choose the wrong magnetic order, or give one to a crystal that really has none."], "caution": "Some of these results are doubtful; see the notes after them.", "values": {"curie_temperature_K": 63, "mean_field_temperature_K": 87, "curie_weiss_temperature_K": 87, "model_keeps_the_order": true, "magnon_bandwidth_meV": 44, "spin_wave_stiffness_meV_Å2": 37, "exchange_stiffness_pJ_per_m": 1.0, "mean_spins_with_what_they_induce_μB": {"V": 2.0}, "chief_couplings": [{"pair": "V–V", "distance_Å": 3.07, "neighbours": 2, "J_meV": 4.37}, {"pair": "V–V", "distance_Å": 3.25, "neighbours": 2, "J_meV": 0.12}, {"pair": "V–V", "distance_Å": 3.33, "neighbours": 4, "J_meV": 3.32}, {"pair": "V–V", "distance_Å": 4.66, "neighbours": 2, "J_meV": -0.06}, {"pair": "V–V", "distance_Å": 4.95, "neighbours": 4, "J_meV": 0.13}]}, "measured": ["Measured on VOF (rutile, P42/mnm): Curie-Weiss temperature -10 K."], "structure": {"cell": {"a": 7.094, "b": 3.247, "c": 5.157}, "sites": [["V", "4c", 0.1557, 0.25, 0.1347], ["O", "4c", 0.3738, 0.25, 0.3978], ["F", "4c", 0.3861, 0.25, 0.884]], "relaxed_in": "r²SCAN+U (U = 1 eV on V)", "starting_structure": "a calculated one from the Materials Project"}, "ground_state": {"method": "r²SCAN+U", "program": "dft", "energy_above_hull_meV_per_atom": 31, "magnetic_order": "ferromagnetic"}, "notes_on_the_results": {"notes": ["They are fitted to E = −Σ J e·e over pairs of unit vectors, so a positive J favours parallel spins. There are 7 couplings, out to 5.2 Å, which take in those of longer bonds. Of the couplings, 2 are too small to tell from none, and taken as none. The model lacks a coupling between spins two steps apart along a row of neighbours, at 6.5 Å, which no order in a merely doubled cell can show. The fit misses the energies by 0.07 meV per spin, where those energies span 22 meV per spin.", "All of one atom's couplings add up to: V +22.6 meV.", "In the model this order is stable against every small turn, so no spiral, canting or other order lies lower. But the coupling that the model lacks, two steps along a row, can turn such an order into a spiral, and usually lowers the ordering temperature. So a spiral isn't ruled out for the crystal.", "The magnons are from linear spin-wave theory without anisotropy. Their stiffness is the geometric mean of three principal values that run from 33 to 44 meV Å².", "The remaining notes are on the crystal's structure and ground state.", "The crystal lies 31 meV per atom above another structure of this formula, one from our own calculations in space group Pmn2_1.", "The gap depends on the magnetic order: on the k-points of the final runs in r²SCAN+U, an order with opposed spins at +6.7 meV per V has a gap about 0.5 eV wider than the given order's."]}, "run_times": {"this_property": ["r²SCAN+U single point, 8 runs (spin-polarised): from 8 s (12 atoms, 90 k-points) to 32 s (24 atoms, 48 k-points) on 4 vCPUs, summing to 2.1 min.", "r²SCAN+U single point, 7 runs (24 atoms, spin-polarised): from 9 s to 13 s (both of those: 48 k-points) on 16 vCPUs (Intel Xeon), summing to 76 s.", "UppASD, classical Heisenberg Monte Carlo temperature scan with the model's ground state and spin waves (4 spins and 28 couplings per cell, supercells of some thousands of spins): 17 s on 16 vCPUs (AMD EPYC).", "Together these used 33 vCPU-minutes."]}}